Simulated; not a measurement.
{"formula": "LaMg9Rh2", "space_group": "I4_1/amd", "property": "Bader charges", "method": {"name": "r²SCAN, with Bader's analysis of the density", "program": "our DFT code", "known_error": "In our tests on over 100 crystals, our DFT code's and VASP's mean charges of an element differed by 0.01 e in the median, and by about 0.3 e at most, in perchlorates, where our DFT code's match a calculation with all the electrons."}, "notes": ["Sites are numbered by element in the order of the structure's list, and are given only where an element's atoms differ by 0.05 e or more.", "A Bader charge is not an oxidation state: in a salt it's usually smaller, and in an alloy it also counts how the atoms share the space.", "Our own script averages the atoms' charges, and gives any maximum of the density on a bond between two like atoms of a non-metal or metalloid to those atoms.", "Electrons between the atoms, as in an electride, count as an atom's unless the density has a maximum there."], "structure": {"origin_choice": 2, "cell": {"a": 11.544, "c": 7.602}, "sites": [["La", "4a", 0, 0.75, 0.125], ["Mg", "4b", 0, 0.25, 0.375], ["Mg", "32i", 0.1225, 0.0524, 0.196], ["Rh", "8d", 0, 0, 0.5]], "relaxed_in": "r²SCAN", "starting_structure": "a calculated one from the Alexandria database"}, "values": {"mean_charges_e": {"La": 1.22, "Mg": 1.03, "Rh": -5.24}, "charges_of_unlike_sites_e": {"Mg1": 1.41, "Mg2": 0.98}, "mean_basin_volumes_Å3": {"La": 29.5, "Mg": 11.6, "Rh": 59.4}}, "ground_state": {"method": "r²SCAN", "program": "our DFT code", "energy_above_hull_meV_per_atom": 45, "magnetic_order": "none"}, "run_times": {"this_property": ["Our DFT code, r²SCAN single point with Bader charges (24 atoms, 180 k-points): 45 s on 16 vCPUs (Intel Xeon)."]}}